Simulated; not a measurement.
{"material": "amorphous SiO₂/largely crystalline HfO₂ with an oxide layer of 50% Pb and 50% Sr", "family": "dipole layers between amorphous silica and largely crystalline hafnia", "design": {"dopant": "Sr", "codopant": "Pb", "share": 50}, "added_cations_1e14_per_cm2": {"Pb": 3.63, "Sr": 3.63}, "method": "Learned potentials made this structure. NEP89 quenched the two films, and PET-MAD relaxed them, and then, with every mass set to 25 u, melted the middle of the stack at 5000 K, held it at 3200 K for 4.5 ps, cooled it to 1400 K in 9 ps and then to 100 K, and relaxed it. r²SCAN at 500 eV (PAW, Γ point, dipole correction) then relaxed it for up to 12 steps, towards 0.12 eV/Å. Atoms tagged 0 stayed where the potentials put them, and those tagged 2 moved as one body. The undoped stacks' and crystalline oxides' values were calculated beforehand in the DFT code, with the same PAW files. A threshold shift is the vacuum step of a blank, which is the same stack with a layer of HfO₂, less this stack's.", "check_against_measurements": "This method missed its check: for six elements, differences between mean shifts were 0.32 V off, where 0.25 was allowed and predicting no change gives 0.44. That supports a large change's direction, and not its size. The other quantities are unchecked. No measured shift was compared for Pb. Measured with Sr alone, in other stacks: the most negative of five caps of unknown dose (Kirsch et al., Applied Physics Letters, 2008), whose shifts were 0.25 to 0.6 V in size (Sivasubramani et al., VLSI Symposium 2007).", "limits": "There is no silicon channel, gate metal or fixed charge, and the layer was put at the interface by hand. The potentials have no explicit long-range electrostatics. PET-MAD's energies favour large dipoles more than r²SCAN's do, so it probably exaggerates differences between layers. The slab's free faces can set its gap. The melt's height is fixed by an assumed volume for each oxide, which the added thickness mostly repeats.", "note": "This is one small glass. Its step scatters from glass to glass by 0.6 to 1.2 V, depending on the layer, so only the mean of many is a prediction. A state's shares are as the DFT code divides it among the atoms, and another division would give other shares.", "zero_of_the_shifts": "The blank only adds HfO₂ to HfO₂, which should shift nothing, yet its vacuum step lies 0.26 ± 0.05 V from that of the stack with no layer, for an unknown cause. So the zero of these shifts is unsure by about that much, and those from the blank were mostly more negative than the measured ones.", "threshold_shift_of_all_cells_V": {"mean": -1.064, "standard_error": 0.081, "cells": 126, "mean_from_the_stack_with_no_layer": -0.791}, "r2SCAN": {"vacuum_step_hafnia_less_silica_eV": -0.008, "slab_gap_eV": 3.593, "highest_filled_state_shares": {"Si": 0.02, "O": 0.72, "Hf": 0.02, "Sr": 0.0, "Pb": 0.24}, "lowest_empty_state_shares": {"Si": 0.31, "O": 0.53, "Hf": 0.0, "Sr": 0.0, "Pb": 0.15}, "threshold_shift_V": -1.967, "largest_force_left_eV_per_angstrom": 0.11, "dopants": {"Pb": {"effective_coordination_number": 3.77, "oxygen_bond_angstrom": 2.373, "share_of_its_oxygens_on_Si": 0.73, "share_of_its_oxygens_on_Hf": 0.27}, "Sr": {"effective_coordination_number": 5.18, "oxygen_bond_angstrom": 2.455, "share_of_its_oxygens_on_Si": 0.32, "share_of_its_oxygens_on_Hf": 0.74}}, "Si_O_Si_bridges": 42, "oxygens_on_one_Si": 11, "O_O_bonds": 0}, "structure_from_the_learned_potentials": {"cell_angstrom": [10.5, 10.5, 30.0], "elements": "Si Si O O O Si O Si Si O O Si O O Si O O O O O O Si O O Si Si Si Si O O O Si O O O O Si O Si O O O O O Si O O O Si O O Si O Si O O Si O O O Si O Si O O O O O Si O Si O O O O Hf O Hf O Hf O O Hf O Hf Hf O O Hf O O O Hf O Hf O Hf O O O Hf O Hf O Hf Hf O Hf O O O O O O O O O O O O Hf O O O O Hf Hf O O Hf O O O Hf Hf Hf O Hf O O Hf O O O Sr O Sr Pb O Sr Pb O O Pb Pb Sr O O O O", "tags": "0110110001000111101101101011110110011101111111001001001110100000110001002121111122221222211212122111112211122121112121212212121212222122211122111111111111111111", "positions_angstrom": [[5.265, 9.789, 6.524], [7.415, 5.852, 9.588], [9.746, 7.72, 15.356], [4.364, 3.748, 6.929], [8.577, 5.387, 10.703], [1.786, 4.598, 14.678], [2.082, 4.79, 7.58], [4.171, 7.804, 8.538], [0.012, 1.104, 7.251], [1.378, 1.274, 12.162], [4.382, 6.175, 8.257], [0.307, 8.926, 6.26], [2.952, 1.602, 7.734], [1.788, 0.816, 14.722], [10.012, 8.632, 11.575], [7.76, 1.475, 12.272], [3.07, 7.557, 14.664], [5.263, 8.869, 7.902], [0.75, 4.975, 11.536], [9.083, 9.764, 12.248], [6.665, 4.502, 9.05], [5.21, 7.628, 11.284], [1.742, 2.916, 9.499], [0.81, 10.486, 6.363], [8.592, 0.465, 13.219], [8.231, 9.89, 6.497], [9.863, 6.627, 14.129], [4.01, 6.443, 14.022], [5.285, 6.266, 15.027], [9.868, 1.345, 13.784], [0.596, 0.721, 8.749], [6.348, 2.259, 12.55], [1.178, 3.272, 13.894], [3.448, 6.298, 5.888], [4.139, 8.991, 5.598], [6.461, 6.885, 10.462], [2.074, 10.429, 11.555], [6.118, 3.196, 11.261], [2.056, 1.378, 9.067], [0.642, 5.725, 14.483], [9.42, 8.138, 10.124], [0.98, 9.271, 11.311], [4.604, 6.701, 12.469], [2.248, 4.312, 16.137], [10.095, 4.986, 10.529], [3.197, 9.852, 12.525], [1.498, 8.148, 5.469], [10.365, 4.466, 9.056], [0.962, 1.685, 13.703], [6.758, 9.815, 5.838], [2.825, 8.132, 7.679], [5.508, 3.651, 9.848], [8.307, 6.558, 8.349], [2.994, 7.885, 6.072], [4.112, 7.989, 10.134], [2.765, 0.479, 10.183], [4.748, 10.121, 12.992], [8.932, 0.849, 6.888], [10.147, 7.464, 12.704], [9.318, 9.075, 5.57], [3.603, 5.219, 7.149], [0.397, 2.699, 7.141], [4.455, 2.186, 7.536], [5.073, 0.924, 6.699], [4.148, 4.434, 10.075], [8.484, 5.821, 14.043], [5.297, 2.321, 8.935], [10.45, 8.149, 7.678], [1.056, 3.74, 8.25], [5.612, 9.039, 12.037], [9.045, 8.014, 8.508], [8.076, 9.159, 7.93], [2.107, 5.701, 24.471], [7.331, 0.729, 18.893], [9.103, 5.701, 24.468], [8.732, 7.807, 17.249], [10.491, 3.741, 18.812], [2.121, 10.126, 18.986], [10.382, 6.547, 18.473], [9.208, 10.392, 19.305], [9.096, 2.891, 24.527], [2.102, 0.45, 24.477], [0.354, 1.742, 24.105], [0.358, 0.489, 22.522], [8.995, 5.06, 19.071], [9.109, 9.58, 23.008], [9.108, 0.452, 24.479], [0.353, 3.215, 22.719], [3.855, 6.991, 24.104], [9.174, 9.149, 20.93], [5.71, 9.24, 20.912], [5.604, 8.14, 24.531], [7.266, 7.68, 20.661], [5.6, 0.45, 24.464], [4.042, 2.936, 20.31], [7.363, 0.483, 22.521], [2.106, 4.328, 23.0], [2.17, 6.69, 20.156], [5.456, 0.0, 17.267], [2.096, 3.515, 20.803], [7.314, 2.593, 20.494], [3.548, 1.054, 19.289], [9.1, 4.326, 23.002], [7.341, 5.737, 22.522], [0.31, 7.597, 20.284], [3.842, 7.682, 20.627], [5.582, 1.561, 20.566], [5.598, 4.33, 23.004], [2.107, 2.893, 24.528], [7.471, 3.702, 18.901], [2.105, 8.143, 24.53], [4.124, 3.84, 18.624], [2.119, 9.174, 20.869], [5.66, 3.976, 20.98], [7.359, 8.461, 22.719], [9.09, 10.059, 17.221], [5.6, 5.698, 24.482], [7.964, 5.962, 17.506], [3.843, 0.481, 22.516], [3.963, 8.843, 18.993], [5.606, 9.572, 23.001], [5.597, 2.891, 24.528], [7.272, 2.241, 16.36], [3.856, 8.457, 22.711], [9.041, 1.488, 20.605], [3.85, 1.741, 24.098], [7.339, 0.296, 16.528], [3.852, 3.205, 22.703], [0.331, 8.984, 18.857], [7.354, 6.99, 24.106], [0.358, 8.461, 22.709], [0.359, 5.738, 22.517], [7.347, 3.211, 22.709], [0.227, 2.658, 20.458], [0.358, 6.994, 24.1], [2.106, 9.579, 23.002], [3.859, 5.734, 22.52], [5.391, 0.011, 19.316], [6.449, 3.148, 13.864], [5.573, 6.765, 20.205], [7.35, 1.744, 24.1], [9.11, 8.141, 24.531], [8.957, 6.568, 20.506], [9.091, 3.969, 20.939], [1.974, 4.985, 18.347], [4.842, 9.944, 14.573], [1.317, 9.037, 15.188], [7.012, 7.66, 14.155], [3.102, 5.071, 13.758], [5.976, 4.312, 17.154], [8.426, 3.438, 14.815], [7.104, 8.436, 16.266], [5.139, 1.145, 12.556], [3.675, 1.206, 16.079], [2.859, 3.733, 11.688], [4.606, 8.351, 16.532], [7.79, 10.49, 14.505], [0.632, 1.004, 19.303], [2.54, 9.972, 17.017], [7.762, 8.529, 18.927]]}, "structure_after_r2SCAN": {"cell_angstrom": [10.5, 10.5, 30.0], "elements": "Si Si O O O Si O Si Si O O Si O O Si O O O O O O Si O O Si Si Si Si O O O Si O O O O Si O Si O O O O O Si O O O Si O O Si O Si O O Si O O O Si O Si O O O O O Si O Si O O O O Hf O Hf O Hf O O Hf O Hf Hf O O Hf O O O Hf O Hf O Hf O O O Hf O Hf O Hf Hf O Hf O O O O O O O O O O O O Hf O O O O Hf Hf O O Hf O O O Hf Hf Hf O Hf O O Hf O O O Sr O Sr Pb O Sr Pb O O Pb Pb Sr O O O O", "tags": "0110110001000111101101101011110110011101111111001001001110100000110001002121111122221222211212122111112211122121112121212212121212222122211122111111111111111111", "positions_angstrom": [[5.265, 9.789, 6.524], [7.432, 5.836, 9.568], [9.92, 7.356, 15.138], [4.364, 3.748, 6.929], [8.561, 5.328, 10.684], [2.005, 4.371, 14.665], [2.082, 4.79, 7.58], [4.171, 7.804, 8.538], [0.012, 1.104, 7.251], [1.409, 0.984, 12.232], [4.382, 6.175, 8.257], [0.307, 8.926, 6.26], [2.952, 1.602, 7.734], [1.908, 0.412, 14.777], [10.242, 8.432, 11.501], [7.914, 1.085, 12.288], [3.092, 7.327, 14.644], [5.263, 8.869, 7.902], [0.524, 4.336, 11.672], [9.476, 9.542, 12.363], [6.665, 4.502, 9.05], [5.247, 7.597, 11.233], [1.774, 2.922, 9.477], [0.81, 10.486, 6.363], [8.808, 0.183, 13.283], [8.231, 9.89, 6.497], [10.069, 6.311, 13.894], [4.059, 6.299, 13.908], [5.4, 6.098, 14.803], [9.985, 1.189, 13.895], [0.596, 0.721, 8.749], [6.609, 2.046, 12.516], [1.521, 2.913, 14.04], [3.448, 6.298, 5.888], [4.139, 8.991, 5.598], [6.48, 6.874, 10.402], [2.186, 10.257, 11.5], [6.486, 2.94, 11.167], [2.056, 1.378, 9.067], [0.754, 5.328, 14.336], [9.45, 8.12, 10.099], [1.202, 9.036, 11.12], [4.59, 6.68, 12.374], [2.566, 4.295, 16.108], [10.014, 4.724, 10.592], [3.382, 9.736, 12.395], [1.498, 8.148, 5.469], [10.365, 4.466, 9.056], [1.119, 1.364, 13.809], [6.758, 9.815, 5.838], [2.825, 8.132, 7.679], [5.651, 3.56, 9.933], [8.307, 6.558, 8.349], [2.994, 7.885, 6.072], [4.122, 8.001, 10.12], [2.793, 0.484, 10.161], [4.901, 10.012, 12.915], [8.932, 0.849, 6.888], [10.409, 7.124, 12.459], [9.318, 9.075, 5.57], [3.603, 5.219, 7.149], [0.397, 2.699, 7.141], [4.455, 2.186, 7.536], [5.073, 0.924, 6.699], [4.356, 4.362, 10.367], [8.662, 5.553, 13.747], [5.297, 2.321, 8.935], [10.45, 8.149, 7.678], [1.056, 3.74, 8.25], [5.779, 8.97, 11.954], [9.045, 8.014, 8.508], [8.076, 9.159, 7.93], [2.709, 5.237, 24.442], [7.89, 0.004, 18.678], [9.705, 5.236, 24.438], [8.919, 7.316, 17.029], [11.076, 3.12, 18.788], [2.689, 9.609, 19.028], [11.145, 5.88, 18.587], [9.789, 9.797, 19.207], [9.698, 2.427, 24.498], [2.704, -0.014, 24.448], [0.956, 1.278, 24.076], [0.96, 0.024, 22.492], [9.653, 4.526, 19.006], [9.711, 9.116, 22.978], [9.71, -0.012, 24.449], [0.955, 2.751, 22.689], [4.457, 6.526, 24.074], [9.737, 8.624, 20.867], [6.29, 8.733, 20.87], [6.206, 7.676, 24.501], [7.861, 7.148, 20.655], [6.202, -0.014, 24.434], [4.624, 2.331, 20.344], [7.965, 0.019, 22.492], [2.708, 3.864, 22.97], [2.808, 6.166, 20.179], [5.856, -0.344, 17.16], [2.671, 2.93, 20.778], [7.904, 2.186, 20.554], [4.114, 0.495, 19.392], [9.702, 3.862, 22.972], [7.943, 5.273, 22.492], [0.907, 7.012, 20.24], [4.449, 7.186, 20.619], [6.27, 1.03, 20.435], [6.2, 3.866, 22.974], [2.709, 2.428, 24.498], [8.07, 3.205, 18.91], [2.707, 7.678, 24.5], [4.686, 3.195, 18.636], [2.74, 8.658, 20.87], [6.233, 3.456, 20.964], [7.961, 7.997, 22.689], [9.599, 9.42, 17.061], [6.202, 5.234, 24.452], [8.634, 5.354, 17.359], [4.445, 0.017, 22.486], [4.526, 8.312, 18.926], [6.208, 9.108, 22.971], [6.199, 2.426, 24.498], [7.763, 1.845, 16.325], [4.458, 7.993, 22.681], [9.538, 0.942, 20.44], [4.452, 1.277, 24.068], [7.771, -0.068, 16.56], [4.454, 2.741, 22.673], [0.94, 8.425, 18.807], [7.956, 6.526, 24.076], [0.96, 7.997, 22.679], [0.961, 5.274, 22.487], [7.949, 2.746, 22.679], [0.783, 2.076, 20.452], [0.96, 6.53, 24.07], [2.708, 9.114, 22.972], [4.461, 5.27, 22.49], [5.951, -0.529, 19.239], [6.796, 2.934, 13.819], [6.169, 6.246, 20.197], [7.952, 1.28, 24.07], [9.712, 7.676, 24.501], [9.525, 6.018, 20.455], [9.714, 3.452, 20.917], [2.593, 4.392, 18.428], [4.992, 9.738, 14.482], [1.324, 8.782, 15.623], [7.171, 7.332, 13.958], [3.218, 4.874, 13.615], [6.516, 3.8, 17.283], [8.77, 3.271, 14.797], [7.29, 7.884, 16.191], [5.281, 1.062, 12.55], [4.027, 0.82, 15.983], [2.924, 3.422, 11.74], [4.813, 8.005, 16.411], [8.04, 10.059, 14.52], [1.183, 0.433, 19.297], [3.018, 9.625, 17.041], [8.308, 7.901, 18.859]]}, "run_times": ["melt and quench of 2 cells with the learned potential PET-MAD, 64 runs (160 atoms): 3,573 to 6,079 s each on 4 vCPUs (AMD EPYC, Intel Xeon).", "r²SCAN relaxation, 128 runs (160 atoms): 104 to 586 s each on 16 vCPUs (AMD EPYC, Intel Xeon).", "HSE06 single point, 4 runs (160 atoms): 405 to 635 s each on 16 vCPUs (AMD EPYC)."]}